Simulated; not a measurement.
{"formula": "GaVO4", "space_group": "C2/m", "property": "point defect", "of": {"defect": "Si on V's site"}, "method": {"name": "HSE06 supercell at one k-point, with the atoms held where r²SCAN left them after a search in PBEsol, and corrected for its size", "program": "VASP 6.6.1, with our DFT code for the band gap and the permittivities, and pydefect 0.10.1 for the correction"}, "notes": ["Charges from +1 to −1 were calculated, in a supercell of 96 atoms whose images lie 9.8 Å apart. There, at one mean-value k-point, away from Γ, VASP relaxed nine defect structures with PBEsol, and then, with r²SCAN, the best at each charge that the defect held. A relaxation stops, often at its first step in the second functional, once it is predicted to gain under 4 meV more in the first or 8 meV in the second, and that gain is counted. One that runs out of steps may have up to 50 meV left. The size correction (after Kumagai and Oba) uses a static permittivity of 16 to 75 by axis.", "Only the nearest neighbours are listed, so longer bonds may be left out.", "In such a compound of V, HSE06's gap may be too wide as well as too narrow, and the levels' depths err with it.", "The remaining notes are on the crystal's structure and ground state.", "In our tests on thirteen oxides of pentavalent V, the gap in r²SCAN was from 13% narrower than the measured one to 30% wider, and more often wider."], "caution": "Some of these results are doubtful; see the notes after them.", "structure": {"cell": {"a": 12.028, "b": 3.615, "c": 6.548, "beta": 107.58}, "sites": [["Ga", "4i", 0.1991, 0, 0.3076], ["V", "4i", 0.0996, 0, 0.7348], ["O", "4i", 0.0488, 0, 0.3491], ["O", "4i", 0.1366, 0, 0.9978], ["O", "4i", 0.2557, 0, 0.6515], ["O", "4i", 0.3712, 0, 0.3046]], "relaxed_in": "r²SCAN", "starting_structure": "a calculated one from the Alexandria database"}, "values": {"host_band_gap_eV": 3.71, "stable_charges": [0, -1], "transition_levels": [{"charges": "0/-1", "above_valence_band_eV": 1.27, "below_conduction_band_eV": 2.44}]}, "ground_state": {"method": "r²SCAN", "program": "our DFT code", "energy_above_hull_meV_per_atom": 24, "magnetic_order": "none"}, "notes_on_the_results": {"notes": ["VASP then ran HSE06 on three of the defect's structures and on the perfect cell, with the atoms held. Those are the states that were stable in r²SCAN or might become so, and the hybrid hasn't tested any other charge. The valence-band top is the perfect cell's highest level, moved by r²SCAN's step from its k-point to the true top, and the gap of 3.7 eV is HSE06's by our DFT code.", "As the Fermi level rises through the gap, the defect's charge goes from 0 to −1. (0/−1) lies 1.27 eV above the valence-band top and 2.44 eV below the conduction-band bottom. No positive state was found to be stable in the gap (though the crossing (+1/0) lies only 0.49 eV inside the valence band).", "Counting from the valence-band top, the study from r²SCAN's energies, in the same gap, has (+1/0) at 0.34 eV; (0/−1) at 1.35 eV.", "At a charge of −1, it has 5 O at 1.60 to 1.87 Å, where V had 4 O at 1.64 to 1.87 Å. At a charge of 0, with one unpaired electron and 62% of the atoms' spin on one O, it has 6 O at 1.69 to 1.90 Å, where V had 4 O at 1.64 to 1.87 Å, and lies 0.3 Å off the site.", "At a charge of 0, HSE06 leaves a force of 1.1 eV/Å, net of any in the perfect cell, on an atom, so that state might gain up to some tenths of an eV by relaxing.", "At a charge of −1 at least one starting structure didn't settle, or rearranged the whole cell, and is left out.", "The remaining notes are on the crystal's structure and ground state.", "The crystal lies 24 meV per atom above another structure of this formula, one built by analogy with a form of InVO₄, in space group Cmcm."], "on_the_method": {"known_error": "Only two deep acceptors' levels were checked, which were 0.06 and 0.13 eV deeper than measured."}}, "run_times": {"this_property": ["Our DFT code, r²SCAN single point (12 atoms, 80 k-points): 9 s on 4 vCPUs (Intel Xeon).", "Our DFT code, HSE06 single point with band energies (12 atoms, 80 k-points, bands at 7 k-points): 1.8 min on 16 vCPUs (Intel Xeon).", "Our DFT code, r²SCAN single point with band energies (12 atoms, 196 k-points, bands at 4 k-points): 8 s on 4 vCPUs (Intel Xeon).", "Our DFT code, r²SCAN DFPT Γ-point phonons, permittivity and Born charges with their ground state (12 atoms, 108 k-points, further k-points of its own for the field's response): 27 s on 16 vCPUs (AMD EPYC).", "pydefect, finite-size charge corrections, 9 runs: 2 to 5 s each on 4 vCPUs, summing to 26 s.", "Its runs, timed or not, include those on the perfect crystal, and the semilocal search for the defect's structures."]}}